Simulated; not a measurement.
{"series": "Loss of OH from MH3(OH) as a radical, in the gas", "what_changes": "the central atom, M", "about": "These values are gathered from the members' own records, and the series may have further members that aren't given here. A pair of members is compared in the methods that have both. The methods disagree on it if two put it in opposite orders, each by more than any stated margin, and it's otherwise too close to tell if one is within that margin. Signs are counted likewise. A percentage is null where the mean size is within the margin. Agreement between methods doesn't show that they're right.", "quantities": [{"quantity": "the reaction's enthalpy at 298 K, in kJ/mol", "methods_and_checks": ["Single points, in Gaussian bases, on PBE0-D3(BJ) structures, with shared vibrational and spin–orbit terms. CCSD(T) is in a triple-zeta basis, with MP2's correction to quadruple zeta. A member may never have been made. The check that follows covers only the members that are marked as within it. On 36 measured main-group bond enthalpies (nearly all to H, halogens or alkyls, and none of them to Ga or In), ωB97M-V is off by a mean of 10 kJ/mol (3.1%), and passes the marks that were set beforehand."], "members": [{"member": "SiH3(OH)", "ωB97M-V": 514.6, "PBE0-D3(BJ)": 490.3, "r²SCAN-D4": 488.3, "ωB97M(2)": 515.6, "CCSD(T)": 511.7}, {"member": "GeH3(OH)", "ωB97M-V": 411.1, "PBE0-D3(BJ)": 401.8, "r²SCAN-D4": 399.0, "ωB97M(2)": 420.5, "CCSD(T)": 416.5}, {"member": "SnH3(OH)", "ωB97M-V": 375.9, "PBE0-D3(BJ)": 364.7, "r²SCAN-D4": 364.1, "ωB97M(2)": 383.0, "CCSD(T)": 378.8}], "agreement": {"margin": 4.0, "all methods": {"on_each_member's_sign": {"agree": 3, "disagree": 0}, "on_each_pair's_order": {"agree": 3, "disagree": 0}}, "PBE0-D3(BJ) against ωB97M-V": {"on_each_member's_sign": {"agree": 3, "disagree": 0}, "on_each_pair's_order": {"agree": 3, "disagree": 0}, "mean_difference": -14.9, "mean_absolute_difference_as_percent_of_the_mean_size": 3.4, "mean_absolute_difference_in_changes_between_members_as_percent_of_their_mean_size": 10.8}, "r²SCAN-D4 against ωB97M-V": {"on_each_member's_sign": {"agree": 3, "disagree": 0}, "on_each_pair's_order": {"agree": 3, "disagree": 0}, "mean_difference": -16.7, "mean_absolute_difference_as_percent_of_the_mean_size": 3.9, "mean_absolute_difference_in_changes_between_members_as_percent_of_their_mean_size": 10.5}, "ωB97M(2) against ωB97M-V": {"on_each_member's_sign": {"agree": 3, "disagree": 0}, "on_each_pair's_order": {"agree": 3, "disagree": 0}, "mean_difference": 5.83, "mean_absolute_difference_as_percent_of_the_mean_size": 1.3, "mean_absolute_difference_in_changes_between_members_as_percent_of_their_mean_size": 6.1}, "CCSD(T) against ωB97M-V": {"on_each_member's_sign": {"agree": 3, "disagree": 0}, "on_each_pair's_order": {"agree": 3, "disagree": 0}, "mean_difference": 1.8, "mean_absolute_difference_as_percent_of_the_mean_size": 0.9, "mean_absolute_difference_in_changes_between_members_as_percent_of_their_mean_size": 6.0}}}, {"quantity": "the length of the bond that breaks, in Å", "methods_and_checks": ["Relaxed in PBE0-D3(BJ), in the DFT code. On 33 measured gas-phase bond lengths, PBE0-D3(BJ) is off by a mean of 0.009 Å (0.5%), and passes the marks that were set beforehand."], "members": [{"member": "SiH3(OH)", "PBE0-D3(BJ)": 1.649}, {"member": "GeH3(OH)", "PBE0-D3(BJ)": 1.78}, {"member": "SnH3(OH)", "PBE0-D3(BJ)": 1.974}]}]}